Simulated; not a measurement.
{"material": "amorphous SiO₂/largely crystalline HfO₂ with an oxide layer of 75% Ag and 25% B", "family": "dipole layers between amorphous silica and largely crystalline hafnia", "design": {"dopant": "B", "codopant": "Ag", "share": 75}, "added_cations_1e14_per_cm2": {"Ag": 5.44, "B": 1.81}, "method": "Learned potentials made this structure. NEP89 quenched the two films, and PET-MAD relaxed them, and then, with every mass set to 25 u, melted the middle of the stack at 5000 K, held it at 3200 K for 4.5 ps, cooled it to 1400 K in 9 ps and then to 100 K, and relaxed it. r²SCAN at 500 eV (PAW, Γ point, dipole correction) then relaxed it for up to 12 steps, towards 0.12 eV/Å. Atoms tagged 0 stayed where the potentials put them, and those tagged 2 moved as one body. The undoped stacks' and crystalline oxides' values were calculated beforehand in the DFT code, with the same PAW files. A threshold shift is the vacuum step of a blank, which is the same stack with a layer of HfO₂, less this stack's.", "check_against_measurements": "This method missed its check: for six elements, differences between mean shifts were 0.32 V off, where 0.25 was allowed and predicting no change gives 0.44. That supports a large change's direction, and not its size. The other quantities are unchecked. No measured shift was compared for Ag. No measured shift was compared for B.", "limits": "There is no silicon channel, gate metal or fixed charge, and the layer was put at the interface by hand. The potentials have no explicit long-range electrostatics. PET-MAD's energies favour large dipoles more than r²SCAN's do, so it probably exaggerates differences between layers. The slab's free faces can set its gap. The melt's height is fixed by an assumed volume for each oxide, which the added thickness mostly repeats.", "note": "This is one small glass. Its step scatters from glass to glass by 0.6 to 1.2 V, depending on the layer, so only the mean of many is a prediction. A state's shares are as the DFT code divides it among the atoms, and another division would give other shares.", "zero_of_the_shifts": "The blank only adds HfO₂ to HfO₂, which should shift nothing, yet its vacuum step lies 0.26 ± 0.05 V from that of the stack with no layer, for an unknown cause. So the zero of these shifts is unsure by about that much, and those from the blank were mostly more negative than the measured ones.", "threshold_shift_of_all_cells_V": {"mean": -0.777, "standard_error": 0.094, "cells": 124, "mean_from_the_stack_with_no_layer": -0.51}, "r2SCAN": {"vacuum_step_hafnia_less_silica_eV": -1.311, "slab_gap_eV": 2.47, "highest_filled_state_shares": {"O": 0.32, "Si": 0.03, "Hf": 0.0, "Ag": 0.65, "B": 0.0}, "lowest_empty_state_shares": {"O": 0.45, "Si": 0.04, "Hf": 0.1, "Ag": 0.4, "B": 0.0}, "threshold_shift_V": -1.075, "largest_force_left_eV_per_angstrom": 0.102, "dopants": {"Ag": {"effective_coordination_number": 2.36, "oxygen_bond_angstrom": 2.169, "share_of_its_oxygens_on_Si": 0.56, "share_of_its_oxygens_on_Hf": 0.44}, "B": {"effective_coordination_number": 2.98, "oxygen_bond_angstrom": 1.369, "share_of_its_oxygens_on_Si": 0.33, "share_of_its_oxygens_on_Hf": 0.67}}, "Si_O_Si_bridges": 42, "oxygens_on_one_Si": 11, "O_O_bonds": 0}, "structure_from_the_learned_potentials": {"cell_angstrom": [10.5, 10.5, 29.0], "elements": "O Si Si Si O O O Si O O O Si Si O Si O Si Si Si O Si O O Si O O O Si Si O O O O O Si O O Si O O Si O O O O Si O O Si O O O O Si O Si O O O Si Si O O Si O O O O O O O O Hf O O Hf O O O O Hf O O Hf Hf O Hf O O O Hf O Hf O O O O O Hf O Hf O O O Hf O O Hf O O Hf Hf O O Hf O O O O Hf Hf O O O O Hf O Hf O O Hf O O O Hf O O O Hf O Hf O O Hf Ag Ag Ag O B Ag O O Ag O B Ag O O", "tags": "11100011111001000110111001011001110001011000001100101011000001110010000121212211121221122211111221212111221211112122221122111122221211222222112111111111111111", "positions_angstrom": [[3.362, 1.555, 11.641], [4.582, 2.522, 11.181], [6.559, 7.088, 9.391], [1.159, 3.825, 6.147], [6.919, 7.622, 6.162], [6.469, 1.469, 6.384], [10.39, 4.188, 10.105], [10.019, 3.907, 11.672], [0.303, 8.213, 12.051], [7.695, 0.488, 11.325], [3.051, 7.337, 15.259], [8.874, 3.632, 6.472], [10.361, 4.846, 8.647], [4.935, 7.481, 13.273], [3.841, 4.795, 5.95], [1.033, 4.197, 7.733], [7.846, 0.888, 7.061], [6.936, 0.426, 9.959], [4.604, 10.168, 10.063], [4.77, 3.497, 5.552], [4.386, 10.33, 15.318], [10.11, 0.808, 10.408], [2.85, 7.628, 11.676], [8.081, 8.376, 7.046], [1.217, 0.791, 8.383], [9.716, 0.409, 13.019], [1.856, 8.238, 7.564], [4.448, 7.896, 11.78], [0.621, 10.402, 9.586], [8.982, 2.022, 6.766], [10.392, 9.069, 9.016], [4.402, 0.567, 13.872], [5.395, 7.321, 10.609], [5.17, 0.573, 16.488], [2.26, 1.358, 7.281], [3.602, 4.779, 7.55], [3.718, 9.927, 8.774], [9.194, 1.078, 11.737], [2.317, 4.683, 5.358], [9.348, 5.196, 12.343], [2.974, 0.84, 13.076], [7.567, 8.204, 8.606], [1.594, 2.268, 6.132], [10.159, 4.002, 5.52], [4.715, 6.122, 5.629], [6.066, 3.047, 6.435], [4.136, 3.664, 10.103], [6.063, 9.623, 9.657], [0.318, 7.854, 8.04], [0.245, 6.421, 8.813], [1.811, 9.79, 10.489], [8.157, 9.908, 6.505], [2.175, 9.941, 12.964], [4.162, 3.597, 8.492], [8.927, 2.692, 11.717], [4.617, 7.34, 14.881], [7.372, 3.883, 5.91], [3.384, 2.216, 8.093], [7.768, 0.681, 8.647], [3.17, 9.232, 7.398], [5.41, 7.195, 6.639], [5.358, 1.258, 10.212], [7.574, 6.07, 10.068], [1.734, 8.844, 11.818], [5.585, 6.609, 8.154], [2.811, 0.039, 6.504], [4.414, 9.544, 11.523], [9.612, 7.793, 6.919], [8.996, 4.578, 7.795], [4.389, 8.449, 6.707], [5.712, 3.369, 8.007], [5.494, 3.107, 12.316], [4.201, 0.051, 23.213], [3.711, 8.391, 18.045], [5.674, 0.052, 21.828], [2.854, 10.498, 19.506], [2.909, 8.809, 23.585], [8.194, 7.05, 21.634], [7.013, 3.736, 17.899], [9.803, 3.175, 18.538], [0.294, 3.37, 16.841], [8.197, 3.551, 21.635], [6.359, 7.174, 17.931], [4.201, 3.552, 23.216], [6.786, 5.304, 22.12], [4.757, 0.122, 18.963], [2.102, 8.514, 16.58], [5.669, 7.053, 21.826], [0.102, 1.801, 23.636], [0.102, 8.803, 23.639], [5.825, 1.935, 17.967], [9.971, 5.27, 16.479], [8.252, 3.777, 19.476], [7.304, 1.8, 19.784], [4.574, 2.755, 19.174], [2.948, 0.052, 21.628], [5.349, 8.8, 23.641], [2.017, 8.76, 20.086], [9.453, 3.551, 23.216], [5.363, 6.106, 15.588], [1.535, 5.306, 22.114], [1.996, 1.778, 19.938], [0.863, 3.331, 12.419], [5.02, 3.353, 16.558], [1.539, 1.804, 22.113], [0.417, 7.055, 21.823], [7.171, 0.06, 17.811], [6.789, 1.802, 22.121], [6.775, 8.913, 19.949], [9.098, 5.73, 19.03], [5.65, 9.167, 17.824], [7.63, 7.05, 19.532], [5.673, 3.553, 21.829], [6.808, 5.266, 20.052], [1.538, 8.804, 22.112], [0.422, 0.053, 21.822], [0.1, 5.303, 23.639], [5.347, 5.303, 23.642], [1.814, 5.307, 20.042], [2.832, 3.609, 19.385], [9.451, 7.052, 23.216], [8.199, 0.046, 21.636], [10.066, 0.392, 18.949], [1.578, 10.212, 17.917], [2.034, 3.599, 17.595], [8.269, 10.396, 19.444], [2.946, 3.554, 21.632], [9.456, 0.05, 23.215], [8.16, 5.304, 23.59], [8.162, 1.804, 23.591], [10.077, 6.884, 17.63], [2.906, 5.308, 23.585], [5.191, 8.826, 15.527], [0.393, 3.255, 14.771], [6.787, 8.802, 22.119], [2.942, 7.061, 21.63], [0.421, 3.554, 21.824], [2.91, 1.805, 23.584], [4.198, 7.054, 23.214], [5.35, 1.802, 23.642], [2.848, 6.948, 19.465], [2.851, 10.081, 15.634], [8.16, 8.801, 23.592], [5.519, 5.112, 17.354], [5.202, 3.206, 14.45], [10.445, 0.332, 14.939], [9.641, 5.411, 14.389], [4.061, 5.467, 18.671], [1.089, 2.85, 13.695], [6.932, 4.632, 11.582], [8.992, 8.331, 18.665], [2.13, 1.945, 13.888], [9.197, 7.193, 11.037], [1.492, 7.012, 18.002], [0.41, 0.482, 17.898], [10.355, 8.139, 14.095], [0.188, 1.294, 16.834], [0.142, 8.229, 16.181]]}, "structure_after_r2SCAN": {"cell_angstrom": [10.5, 10.5, 29.0], "elements": "O Si Si Si O O O Si O O O Si Si O Si O Si Si Si O Si O O Si O O O Si Si O O O O O Si O O Si O O Si O O O O Si O O Si O O O O Si O Si O O O Si Si O O Si O O O O O O O O Hf O O Hf O O O O Hf O O Hf Hf O Hf O O O Hf O Hf O O O O O Hf O Hf O O O Hf O O Hf O O Hf Hf O O Hf O O O O Hf Hf O O O O Hf O Hf O O Hf O O O Hf O O O Hf O Hf O O Hf Ag Ag Ag O B Ag O O Ag O B Ag O O", "tags": "11100011111001000110111001011001110001011000001100101011000001110010000121212211121221122211111221212111221211112122221122111122221211222222112111111111111111", "positions_angstrom": [[3.348, 1.627, 11.609], [4.589, 2.569, 11.169], [6.547, 7.11, 9.4], [1.159, 3.825, 6.147], [6.919, 7.622, 6.162], [6.469, 1.469, 6.384], [10.374, 4.179, 10.098], [10.077, 3.966, 11.692], [0.317, 8.303, 12.102], [7.67, 0.609, 11.319], [3.099, 7.686, 15.31], [8.874, 3.632, 6.472], [10.361, 4.846, 8.647], [4.982, 7.665, 13.305], [3.841, 4.795, 5.95], [1.033, 4.197, 7.733], [7.846, 0.888, 7.061], [6.921, 0.48, 9.955], [4.607, 10.202, 10.05], [4.77, 3.497, 5.552], [4.509, 10.622, 15.289], [10.125, 0.775, 10.466], [2.867, 7.698, 11.744], [8.081, 8.376, 7.046], [1.217, 0.791, 8.383], [9.576, 0.336, 13.077], [1.856, 8.238, 7.564], [4.464, 7.984, 11.799], [0.63, 10.396, 9.595], [8.982, 2.022, 6.766], [10.392, 9.069, 9.016], [4.481, 0.723, 13.787], [5.381, 7.378, 10.615], [5.322, 0.899, 16.415], [2.26, 1.358, 7.281], [3.602, 4.779, 7.55], [3.718, 9.927, 8.774], [9.187, 1.089, 11.762], [2.317, 4.683, 5.358], [9.364, 5.235, 12.335], [3.001, 0.95, 13.072], [7.567, 8.204, 8.606], [1.594, 2.268, 6.132], [10.159, 4.002, 5.52], [4.715, 6.122, 5.629], [6.066, 3.047, 6.435], [4.135, 3.707, 10.095], [6.075, 9.656, 9.675], [0.318, 7.854, 8.04], [0.245, 6.421, 8.813], [1.831, 9.808, 10.494], [8.157, 9.908, 6.505], [2.191, 10.053, 12.98], [4.162, 3.597, 8.492], [9.048, 2.703, 11.828], [4.66, 7.63, 14.916], [7.372, 3.883, 5.91], [3.384, 2.216, 8.093], [7.768, 0.681, 8.647], [3.17, 9.232, 7.398], [5.41, 7.195, 6.639], [5.349, 1.303, 10.182], [7.574, 6.114, 10.09], [1.752, 8.914, 11.863], [5.585, 6.609, 8.154], [2.811, 0.039, 6.504], [4.416, 9.623, 11.522], [9.612, 7.793, 6.919], [8.996, 4.578, 7.795], [4.389, 8.449, 6.707], [5.712, 3.369, 8.007], [5.528, 3.137, 12.292], [4.291, 0.46, 23.204], [3.778, 8.819, 18.078], [5.764, 0.462, 21.819], [2.918, 10.906, 19.484], [2.999, 9.218, 23.576], [8.284, 7.46, 21.625], [7.121, 4.106, 17.859], [9.92, 3.634, 18.504], [0.428, 3.826, 16.804], [8.287, 3.961, 21.626], [6.431, 7.559, 17.923], [4.292, 3.961, 23.207], [6.876, 5.714, 22.11], [4.816, 0.572, 18.911], [2.166, 8.925, 16.59], [5.759, 7.462, 21.817], [0.192, 2.21, 23.627], [0.192, 9.212, 23.629], [5.908, 2.302, 17.934], [10.123, 5.712, 16.432], [8.345, 4.167, 19.439], [7.397, 2.201, 19.773], [4.705, 3.242, 19.126], [3.038, 0.462, 21.618], [5.439, 9.21, 23.632], [2.07, 9.18, 20.078], [9.544, 3.961, 23.207], [5.404, 6.41, 15.644], [1.625, 5.715, 22.105], [2.1, 2.191, 19.926], [0.977, 3.471, 12.388], [5.106, 3.689, 16.532], [1.629, 2.213, 22.104], [0.508, 7.464, 21.814], [7.254, 0.437, 17.815], [6.879, 2.211, 22.112], [6.823, 9.314, 19.94], [9.146, 6.15, 18.971], [5.729, 9.552, 17.83], [7.691, 7.445, 19.516], [5.764, 3.962, 21.82], [6.888, 5.656, 20.038], [1.628, 9.214, 22.102], [0.513, 0.463, 21.813], [0.19, 5.712, 23.629], [5.437, 5.712, 23.633], [1.886, 5.716, 20.04], [2.934, 4.032, 19.386], [9.541, 7.462, 23.206], [8.29, 0.455, 21.626], [10.124, 0.844, 18.89], [1.653, 10.678, 17.886], [2.147, 4.033, 17.595], [8.363, 10.78, 19.432], [3.036, 3.964, 21.622], [9.546, 0.459, 23.206], [8.25, 5.714, 23.58], [8.252, 2.214, 23.581], [10.13, 7.33, 17.591], [2.996, 5.717, 23.576], [5.275, 9.112, 15.518], [0.664, 3.643, 14.755], [6.877, 9.212, 22.11], [3.032, 7.471, 21.62], [0.511, 3.964, 21.814], [3.0, 2.214, 23.575], [4.288, 7.463, 23.205], [5.44, 2.211, 23.632], [2.905, 7.358, 19.462], [2.974, 10.45, 15.65], [8.25, 9.211, 23.583], [5.58, 5.438, 17.395], [5.266, 3.42, 14.429], [10.12, 0.964, 14.944], [9.755, 5.777, 14.322], [4.12, 5.888, 18.688], [1.255, 3.089, 13.684], [6.96, 4.633, 11.535], [9.057, 8.766, 18.693], [2.198, 2.087, 13.886], [9.194, 7.277, 11.087], [1.526, 7.444, 18.027], [0.479, 0.93, 17.847], [10.22, 8.648, 14.125], [0.25, 1.743, 16.777], [0.21, 8.716, 16.205]]}, "run_times": ["melt and quench of 2 cells with the learned potential PET-MAD, 64 runs (158 atoms): 3,214 to 6,331 s each on 4 vCPUs (AMD EPYC, Intel Xeon).", "r²SCAN relaxation, 126 runs (158 atoms): 135 to 856 s each on 16 vCPUs (AMD EPYC, Intel Xeon).", "HSE06 single point, 4 runs (158 atoms): 378 to 540 s each on 16 vCPUs (AMD EPYC)."]}